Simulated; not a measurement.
{"formula": "KHf2S4", "space_group": "P2/m", "property": "optical response and colour of a metal", "method": {"name": "r²SCAN+rVV10", "program": "dft", "known_error": "In our tests on 21 metals, its reflectance near 633 nm missed the measured one by 4 percentage points in the median, but by 19 to 28 in copper, TiN and AuAl₂, and in an earlier test by 38 in VN."}, "notes": ["The spectrum is that of independent particles, without local fields or spin–orbit coupling. The free electrons' damping isn't calculated, but taken as 0.1 eV. The transitions between bands are smeared by 0.1 eV, and their lifetimes, which would smooth peaks and dips, are left out.", "A reflectance is a flat surface's at normal incidence, and the colour is that of its mirror reflection in daylight. They and ε are means over polarisations. The film is free-standing and has that mean ε, and the sunlight is AM1.5G. The sphere is far smaller than the wavelength, and a value for a range is a mean over photon energy.", "The lowest plasmon is taken as the first energy at which ε₁ rises through zero with an ε₂ under 2, or under 5 if that zero is sharp. The strongest peak of energy loss can lie far higher."], "values": {"unscreened_plasma_energy_of_free_electrons_eV": 3.05, "least_unscreened_plasma_energy_over_polarisations_eV": 0.61, "polarisation_of_plasmon_and_onset": "in the direction in which the crystal conducts best", "lowest_plasmon_eV": 1.48, "interband_onset_eV": null, "width_of_clear_window_above_plasmon_eV": 1.11, "reflectance_percent": {"450 nm": 28, "550 nm": 17, "633 nm": 12, "650 nm": 11}, "permittivity_at_633_nm": {"ε1": 4.4, "ε2": 0.17}, "interband_ε2": {"0.5 eV": 1.0, "0.75 eV": 0.19, "1 eV": 0.05, "1.25 eV": 0.01, "1.5 eV": 0.01, "2 eV": 0.05, "3 eV": 7.9, "5 eV": 3.0}, "colour_CIELAB": {"L*": 48, "a*": 2, "b*": -20, "C*": 20}, "sunlight_absorbed_by_an_opaque_piece_percent": 68, "daylight_through_a_10_nm_film_percent": 91, "width_of_hyperbolic_range_eV": 1.13, "absorption_of_a_small_sphere_in_water_um2_per_um3": {"400 to 700 nm": 3.1, "700 to 1350 nm": 17}, "mean_interband_ε2_from_800_to_2500_nm": 0.15}, "structure": {"cell": {"a": 6.224, "b": 3.64, "c": 7.878, "beta": 105.61}, "sites": [["K", "1a", 0, 0, 0], ["Hf", "1f", 0, 0.5, 0.5], ["Hf", "1g", 0.5, 0, 0.5], ["S", "2m", 0.2336, 0, 0.6945], ["S", "2n", 0.2694, 0.5, 0.3043]], "relaxed_in": "r²SCAN+rVV10", "starting_structure": "a calculated one, made by putting other elements into a structure from the Materials Project or the Crystallography Open Database and relaxing it with the learned potential PET-OMat"}, "ground_state": {"method": "r²SCAN+rVV10", "program": "dft", "energy_above_hull_meV_per_atom": 0, "magnetic_order": "none"}, "notes_on_the_results": {"notes": ["The free electrons' plasma energy is 3.05 eV (3.8 along b, 3.6 along a and 0.6 perpendicular to the ab plane). The plasmon is given for light polarised in the direction in which the crystal conducts best. With the transitions between bands, the lowest plasmon lies at 1.48 eV, where that polarisation's ε₁ rises through zero and ε₂, with the free electrons' part, is 0.44.", "Up to 8 eV, the mean ε₂ of the transitions between bands has local peaks of 7.7 at 3.0 eV, 8.1 at 6.4 eV and 7.7 at 7.4 eV. For light polarised in the direction in which the crystal conducts best, the ε₂ of the transitions between bands is already over 1 at 0.3 eV, the lowest energy that is looked at, so no onset is given. But it falls under 1 higher up. Counting only energies below 5 eV, it stays there longest from 0.46 eV, and that stretch ends at 2.59 eV. It stays under 1 from the plasmon up to 2.59 eV, which is a clear window of 1.11 eV.", "At 633 nm, depending on the polarisation, the reflectance runs from 9 to 17%, a contrast of 8 points.", "Between 0.5 and 5 eV, a small sphere of it in water absorbs with its most prominent peak at 1.21 eV, where its cross-section for each volume is 110 μm² per μm³ and ε is −3.5 + 0.78i for the polarisation that absorbs most. The sphere's plasmon needs ε₁ near −3.5 and a small ε₂.", "From 0.3 eV, the lowest energy that is looked at, to 1.43 eV the crystal is hyperbolic: ε₁ is negative for one polarisation and positive for another, and in both larger in size than ε₂. The loss matters least at 0.90 eV, where ε is −12 + 2.0i along b and 5.0 + 0.07i perpendicular to the ab plane. Its upper end is set by the negative ε₁, and just beyond it ε is −0.41 + 0.45i along a."]}, "run_times": {"this_property": ["r²SCAN+rVV10 single point with independent-particle optics (7 atoms, 336 k-points, 168-point k-mesh for the optics, 103 bands, k·p interpolation between the k-points): 34 s on 16 vCPUs (Intel Xeon)."]}}